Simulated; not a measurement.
{"formula": "Hf4FeBi2", "space_group": "I4/mcm", "property": "Bader charges", "method": {"name": "r²SCAN, with Bader's analysis of the density", "program": "our DFT code", "known_error": "In our tests on over 100 crystals, our DFT code's and VASP's mean charges of an element differed by 0.01 e in the median, and by about 0.3 e at most, in perchlorates, where our DFT code's match a calculation with all the electrons."}, "notes": ["A Bader charge is not an oxidation state: in a salt it's usually smaller, and in an alloy it also counts how the atoms share the space.", "Our own script averages the atoms' charges, and gives any maximum of the density on a bond between two like atoms of a non-metal or metalloid to those atoms.", "Electrons between the atoms, as in an electride, count as an atom's unless the density has a maximum there.", "The values leave out spin–orbit coupling.", "The remaining notes are on the crystal's structure and ground state.", "r²SCAN can give a metal moments that are too large, or that the real one lacks, and can choose the wrong order."], "values": {"mean_charges_e": {"Hf": 1.07, "Fe": -1.77, "Bi": -1.25}, "mean_basin_volumes_Å3": {"Hf": 17.2, "Fe": 18.0, "Bi": 35.7}}, "structure": {"cell": {"a": 11.027, "c": 5.201}, "sites": [["Hf", "16k", 0.0815, 0.1959, 0], ["Fe", "4a", 0, 0, 0.25], ["Bi", "8h", 0.1396, 0.6396, 0]], "relaxed_in": "r²SCAN", "starting_structure": "a calculated one, made by putting other elements into a structure from the Materials Project or the Crystallography Open Database and relaxing it with the learned potential PET-OMat"}, "ground_state": {"method": "r²SCAN", "program": "our DFT code", "energy_above_hull_meV_per_atom": 0, "magnetic_order": "ferromagnetic"}, "run_times": {"this_property": ["Our DFT code, r²SCAN single point with Bader charges (14 atoms, 384 k-points, spin-polarised): 2.8 min on 16 vCPUs (Intel Xeon)."]}}